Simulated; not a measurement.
{"material": "amorphous Si₆₆Zn₃₄ oxide", "nominal_atomic_percent": {"O": 62.41, "Si": 24.81, "Zn": 12.78}, "how_its_cells_were_made": "The learned potential PET-MAD-S 1.6 cooled 6 melts of about 101 atoms (starting temperature 3700 to 4300 K) at 81 to 95 K/ps, with its pressure corrected to DFT's, to 45% of their starting temperature, and then to 300 K in a few ps. VASP, in r²SCAN+rVV10 without spin, then relaxed each glass's atoms and volume at 0 K. Springs kept the hot anions from pairing. So fast a quench leaves more disorder than a real glass has, and the composition may really crystallise or unmix.", "cell": "Number 1 of 6. One cell's values scatter about the glass's.", "atoms_in_the_cell": {"O": 63, "Si": 25, "Zn": 13}, "structure": {"method": "A learned potential's quench, last relaxed in r²SCAN+rVV10 by our DFT code.", "cubic_cell_side_angstrom": 11.452, "positions_angstrom": {"O": [[10.1, 1.87, 4.85], [0.16, 1.1, 2.78], [4.34, 6.03, 11.05], [5.06, 8.01, 9.4], [8.01, 0.6, 0.43], [0.94, 7.27, 7.69], [4.99, 4.23, 6.4], [0.62, 3.5, 4.25], [4.21, 5.61, 8.5], [6.15, 11.42, 2.16], [4.58, 9.49, 6.23], [2.1, 2.79, 6.68], [1.17, 0.99, 5.06], [1.1, 0.56, 7.69], [9.72, 9.89, 10.91], [4.71, 6.54, 2.17], [10.07, 9.9, 8.19], [4.01, 11.0, 4.09], [1.39, 7.93, 5.25], [5.67, 11.45, 8.43], [4.89, 3.67, 1.84], [8.11, 11.22, 7.11], [3.37, 7.43, 6.93], [9.34, 5.31, 3.18], [6.75, 2.13, 4.09], [5.57, 1.51, 11.18], [8.94, 3.7, 7.92], [2.95, 0.08, 1.49], [4.16, 2.98, 8.6], [5.9, 7.94, 0.5], [10.15, 10.35, 5.52], [6.59, 5.39, 0.78], [0.78, 9.6, 3.28], [4.4, 7.3, 4.59], [2.3, 3.27, 1.79], [3.29, 5.03, 3.59], [8.33, 8.73, 6.52], [7.34, 2.96, 1.14], [3.01, 0.28, 9.61], [10.54, 4.98, 6.16], [3.33, 0.37, 6.51], [6.79, 4.73, 3.26], [1.94, 5.42, 5.97], [0.13, 8.47, 9.82], [7.77, 6.82, 4.71], [5.09, 10.13, 10.79], [7.5, 8.84, 10.25], [6.07, 7.38, 6.62], [5.84, 0.25, 5.84], [8.78, 11.41, 2.97], [6.48, 4.3, 8.59], [7.92, 9.6, 1.33], [9.18, 7.47, 0.5], [11.3, 6.99, 3.31], [2.54, 7.31, 9.76], [2.4, 7.51, 2.9], [2.15, 9.62, 8.55], [6.97, 2.06, 7.39], [7.77, 2.4, 9.97], [8.12, 4.33, 5.43], [3.86, 2.59, 3.99], [8.4, 6.21, 7.19], [0.35, 11.04, 9.91]], "Si": [[8.6, 8.88, 0.04], [4.4, 10.98, 5.64], [7.56, 3.1, 8.54], [8.02, 5.33, 4.09], [0.11, 1.94, 4.19], [1.65, 11.19, 8.97], [9.06, 4.81, 6.73], [1.89, 6.95, 6.42], [6.67, 0.43, 7.25], [7.71, 11.14, 1.77], [3.66, 6.6, 3.34], [3.53, 3.59, 2.74], [1.93, 1.2, 6.47], [1.44, 8.15, 8.95], [7.13, 1.86, 11.39], [4.93, 4.23, 8.05], [7.65, 7.32, 6.28], [10.71, 9.85, 9.67], [4.03, 6.72, 9.62], [6.43, 4.12, 1.78], [4.64, 7.88, 6.07], [9.24, 10.07, 6.77], [1.04, 8.04, 3.67], [5.39, 6.45, 0.74], [5.93, 8.79, 10.59]], "Zn": [[11.09, 5.13, 4.09], [3.27, 3.92, 5.5], [1.74, 1.51, 1.71], [8.46, 1.5, 4.12], [6.26, 3.18, 5.5], [10.57, 10.85, 3.74], [4.59, 1.47, 9.52], [5.24, 1.11, 3.49], [4.71, 11.43, 0.76], [0.66, 3.96, 6.35], [2.4, 10.63, 3.05], [4.23, 10.23, 9.0], [9.83, 6.87, 2.06]]}}, "density": {"method": "The volume that VASP's r²SCAN+rVV10 gave after the learned potential's quench.", "known_error": "It was 4% from the measured density (root mean square) in 45 oxide glasses and dense films.", "g_per_cm3": 2.83}, "thermal_conductivity": {"method": "Calculated by the harmonic theory of Allen and Feldman, in r²SCAN+rVV10 without spin, by our plane-wave PAW DFT code. That relaxed the cell's atoms again at its volume, to 0.003 eV/Å, and found its force constants by perturbation theory, at 500 eV and Γ. They were interpolated to 4×4×4 wavevectors, with the long-ranged forces of the Born charges. A mode's diffusivity sums its couplings to the others by the heat flux, and we gave that sum's delta function a Gaussian's standard deviation of 1.3 meV, which is four spacings of the lower half of the modes. The modes have Bose–Einstein statistics, and the structure is frozen at every temperature. Anharmonicity, the long free paths of sound waves, any electrons' heat and a film's interfaces are left out.", "known_error": "It usually reads low, and it failed its check on films. For about 55 bulk oxide glasses at room temperature, it gave a median 0.8 of the measured value, and 0.65 to 1.1 for eight in ten. About a quarter of those were measured as diffusivities, which we multiplied by our own heat capacities. For 19 oxide and nitride films the median was 0.8 too, but that range was 0.5 to 1.6, and it predicted the changes between one laboratory's films no better than assuming none. In–Zn and In–Ga–Zn oxides read 0.45 to 0.75, and no oxide of Hf or Zr could be checked. Other temperatures are nearly unchecked, and the cold values can be much lower still, as Si₃N₄'s was at 100 K.", "at_300_k_w_per_m_k": 0.692, "along_x_y_and_z_at_300_k_w_per_m_k": [0.704, 0.761, 0.611], "by_temperature_w_per_m_k": {"100 K": 0.391, "150 K": 0.511, "200 K": 0.592, "250 K": 0.649, "300 K": 0.692, "400 K": 0.751, "500 K": 0.789, "600 K": 0.813}}, "dielectric_response": {"method": "Perturbation theory in r²SCAN+rVV10 by our DFT code, on a shifted 2×2×2 mesh, with the ions' part from the harmonic modes at Γ. One soft mode can dominate that part in a cell.", "known_error": "These weren't themselves checked against measurements. In 356 oxide cells both constants were a median 2% above those of a method in VASP, whose static constant erred by about 25% against measured oxides. That one was 1.6 to 1.8 times too high for five of nine films with much La or Zr, and only 0.4 to 0.6 of the four highest measured constants, those of Nb₂O₅, SrTa₂O₆, LaLuO₃ and a bismuth borate.", "electronic_dielectric_constant": 2.39, "static_dielectric_constant": 5.46, "mean_born_charges_e": {"O": -1.66, "Si": 3.17, "Zn": 1.95}}, "run_times": ["r²SCAN+rVV10 relaxation, perturbation theory with a field and Allen–Feldman sums in our DFT code (101 atoms): 492 s on 16 vCPUs (AMD EPYC)."]}